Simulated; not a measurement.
{"formula": "C8H10BaN2O7", "space_group": "C2/c", "property": "effective masses", "method": {"name": "r²SCAN+rVV10 without spin–orbit coupling or phonons, as the bare bands' conductivity masses, averaged over each edge's carriers at 300 K", "program": "The DFT code and BoltzTraP2 26.3.1", "known_error": "We have no test on bands as narrow as its holes', whose masses depend strongly on the functional, and whose real carriers often hop as small polarons, while in our tests the electrons' masses of 12 semiconductors were 8% off HSE06's."}, "notes": ["A carrier's mass is the harmonic mean over directions.", "The distance to the next band is the least at one k-point, among the states within 0.1 eV of the edge.", "A density-of-states mass gives the effective density of states at 300 K, and can lie under the conductivity mass where a band isn't parabolic.", "Values are capped at 50 mₑ. A heavier mass is only rough, and the interpolation's noise can make it far too light.", "Coordinates of k are in the reciprocal axes of the conventional cell.", "The remaining notes are on the crystal's structure and ground state.", "The gap in r²SCAN+rVV10 is typically 20 to 30% too narrow, by our tests."], "values": {"electron_mass_mₑ": 1.9, "electron_masses_by_direction_mₑ": {"along b": 0.79, "along a": 3.6, "normal to the ab plane": "over 50"}, "electron_density_of_states_mass_mₑ": 4.4, "effective_density_of_conduction_states_at_300_K_per_cm3": 2.3e+20, "conduction_bottom_at": "zone-boundary point k = (0.5, 0.5, −0.5)", "distance_to_the_next_conduction_band_eV": 0.1, "hole_mass_mₑ": 3.1, "hole_masses_by_direction_mₑ": {"at 35° from the normal to the bc plane": 2.6, "along b": 3.0, "at 21° from [10−1]": 4.0}, "hole_density_of_states_mass_mₑ": 2.7, "effective_density_of_valence_states_at_300_K_per_cm3": 1.1e+20, "valence_top_at": "Γ", "distance_to_the_next_valence_band_eV": 0.0}, "structure": {"cell": {"a": 4.565, "b": 13.162, "c": 17.715, "beta": 94.51}, "sites": [["Ba", "4e", 0, 0.075, 0.25], ["C", "8f", 0.0655, 0.4313, 0.1448], ["C", "8f", 0.0865, 0.2077, 0.0594], ["C", "8f", 0.1207, 0.3718, 0.4161], ["C", "8f", 0.2033, 0.3555, 0.9816], ["O", "4e", 0, 0.7257, 0.25], ["O", "8f", 0.0484, 0.1673, 0.3906], ["O", "8f", 0.0433, 0.4873, 0.8334], ["O", "8f", 0.1877, 0.1036, 0.8319], ["N", "8f", 0.0529, 0.3054, 0.0402], ["H", "8f", 0.0429, 0.3856, 0.938], ["H", "8f", 0.07, 0.2265, 0.7897], ["H", "8f", 0.1737, 0.0797, 0.9934], ["H", "8f", 0.2355, 0.4261, 0.4542], ["H", "8f", 0.2158, 0.1721, 0.6115]], "relaxed_in": "r²SCAN+rVV10", "starting_structure": "a measured one from the Crystallography Open Database"}, "ground_state": {"method": "r²SCAN+rVV10", "program": "dft", "energy_above_hull_meV_per_atom": 149, "magnetic_order": "none"}, "notes_on_the_results": {"notes": ["Electrons, whose edge lies at the zone-boundary point k = (0.5, 0.5, −0.5): 0.79 mₑ along b, 3.56 along a and 6900 normal to the ab plane, with a harmonic mean of 1.95. Their density-of-states mass, with all bands and valleys, is 4.37 mₑ. At the edge's own wavevector, the next band lies 0.34 eV higher. Among the states within 0.1 eV of the edge, that vertical distance falls to about 0.10 eV."]}, "run_times": {"this_property": ["r²SCAN+rVV10 single point with band energies, 7 runs (56 atoms, 20 k-points): from 10 s (bands at 1 k-point) to 88 s (bands at 320 k-points) on 16 vCPUs (AMD EPYC), summing to 5.5 min.", "BoltzTraP2, band interpolation and Boltzmann transport (56 atoms, 8 bands, 602 irreducible k-points): 21 s on 4 vCPUs (AMD EPYC).", "Together these used 89 vCPU-minutes."]}}